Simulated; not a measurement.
{"formula": "CuGa2AsSe2", "space_group": "I-4m2", "property": "Bader charges", "method": {"name": "r²SCAN, with Bader's analysis of the density", "program": "our DFT code", "known_error": "In our tests on over 100 crystals, our DFT code's and VASP's mean charges of an element differed by 0.01 e in the median, and by about 0.3 e at most, in perchlorates, where our DFT code's match a calculation with all the electrons."}, "notes": ["A Bader charge is not an oxidation state: in a salt it's usually smaller, and in an alloy it also counts how the atoms share the space.", "Our own script averages the atoms' charges, and gives any maximum of the density on a bond between two like atoms of a non-metal or metalloid to those atoms.", "The remaining notes are on the crystal's structure and ground state.", "r²SCAN puts Cu's and Ag's filled d levels too high, so such a compound's gap is typically 0.6 to 1.1 eV too narrow, and can close."], "values": {"mean_charges_e": {"Cu": 0.41, "Ga": 0.91, "As": -0.75, "Se": -0.74}, "mean_basin_volumes_Å3": {"Cu": 15.2, "Ga": 15.8, "As": 28.5, "Se": 28.8}}, "structure": {"cell": {"a": 3.963, "c": 16.922}, "sites": [["Cu", "2a", 0, 0, 0], ["Ga", "4e", 0, 0, 0.3338], ["As", "2c", 0, 0.5, 0.25], ["Se", "4f", 0, 0.5, 0.5803]], "relaxed_in": "r²SCAN", "starting_structure": "a calculated one, made by putting other elements into a structure from the Materials Project or the Crystallography Open Database and relaxing it with the learned potential PET-OMat"}, "ground_state": {"method": "r²SCAN", "program": "our DFT code", "energy_above_hull_meV_per_atom": 12, "magnetic_order": "none"}, "run_times": {"this_property": ["Our DFT code, r²SCAN single point with Bader charges (6 atoms, 400 k-points): 16 s on 4 vCPUs (Intel Xeon)."]}}